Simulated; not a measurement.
{"formula": "LiSrTa2O6(OH)", "space_group": "Ama2", "property": "phonon spectrum", "method": {"name": "harmonic phonons by finite displacements in r²SCAN", "program": "Our DFT code for the forces and phonopy 4.13 for the interpolation, with our own scripts for the force constants and sums", "known_error": "In our tests of r²SCAN, 11 of 136 crystals with a measured structure had an imaginary mode, and in 7 crystals whose lowest mode was at 20i to 73i cm⁻¹, VASP's lay within 9 cm⁻¹ of it."}, "notes": ["The force constants are from frozen waves at 6 distinct wavevectors, on a superlattice that is at least 11 Å across.", "The LO–TO splitting is from Born charges and ε∞ found by perturbation theory in our DFT code with r²SCAN.", "The optical frequencies at Γ are without the shift of the longitudinal modes.", "The zone's boundary is listed only where a wave doubles the cell.", "The dispersion's lines are in the reciprocal axes of the conventional cell, and run from Γ up to the wave that doubles the primitive cell. A point with * is interpolated, which is least sure for the lowest branches, and can make a real mode imaginary. At ζ = 0 the longitudinal modes have their shift for that direction.", "A negative frequency is an imaginary one.", "Wavevectors q are in the reciprocal axes of the conventional cell.", "The values leave out spin–orbit coupling.", "The remaining notes are on the crystal's structure and ground state.", "The gap in r²SCAN is typically 20 to 30% too narrow, by our tests."], "caution": "Some of these results are doubtful; see the notes after them.", "values": {"has_imaginary_modes": true, "most_imaginary_frequency_cm-1": -51, "most_imaginary_at": "Γ", "highest_frequency_cm-1": 3684, "optical_frequencies_at_gamma_cm-1": [-51, 65, 65, 104, 106, 112, 118, 121, 122, 126, 130, 137, 141, 141, 144, 160, 160, 164, 184, 207, 211, 224, 225, 230, 230, 238, 260, 266, 268, 268, 277, 285, 296, 298, 310, 310, 313, 349, 356, 366, 372, 383, 401, 431, 431, 432, 447, 452, 466, 472, 537, 555, 556, 567, 580, 590, 596, 601, 657, 670, 695, 750, 791, 807, 886, 911, 954, 3676, 3676], "highest_longitudinal_frequency_at_gamma_cm-1": 3684, "frequencies_at_zone_boundary_cm-1": {"q = (0, 0, 1)": [-50, 31, 32, 37, 68, 68, 68, 106, 112, 117, 126, 128, 129, 131, 137, 148, 149, 151, 152, 164, 175, 185, 198, 211, 214, 224, 229, 230, 240, 255, 259, 269, 272, 276, 295, 304, 309, 322, 332, 338, 348, 353, 365, 382, 383, 417, 428, 432, 439, 454, 461, 466, 469, 539, 556, 567, 580, 589, 596, 601, 623, 658, 670, 744, 751, 795, 805, 912, 925, 954, 3676, 3684], "q = (1/2, 1/2, 1/2)": [60, 61, 73, 79, 81, 90, 93, 95, 96, 110, 112, 115, 125, 135, 149, 153, 179, 191, 197, 200, 212, 214, 221, 223, 248, 258, 263, 269, 277, 285, 295, 302, 304, 310, 316, 318, 321, 334, 338, 340, 348, 348, 361, 365, 378, 383, 390, 392, 439, 439, 474, 474, 531, 533, 540, 541, 576, 576, 596, 596, 606, 608, 763, 766, 785, 789, 884, 884, 902, 903, 3677, 3678], "q = (0, 1/2, 1/2)": [67, 72, 87, 93, 97, 100, 115, 117, 120, 127, 127, 136, 142, 144, 153, 164, 175, 179, 185, 188, 189, 202, 213, 221, 224, 228, 230, 244, 248, 262, 268, 269, 272, 285, 291, 293, 307, 324, 343, 352, 353, 358, 375, 391, 395, 399, 405, 407, 418, 453, 470, 477, 477, 546, 562, 566, 592, 592, 594, 602, 646, 681, 747, 752, 786, 809, 880, 893, 901, 905, 3675, 3681], "q = (1/2, 0, 0)": [75, 75, 88, 88, 107, 107, 116, 116, 123, 123, 145, 145, 154, 154, 174, 174, 181, 181, 187, 187, 207, 207, 220, 220, 228, 228, 238, 238, 246, 246, 267, 267, 267, 267, 305, 305, 322, 322, 346, 346, 352, 352, 382, 382, 392, 392, 410, 410, 444, 444, 455, 455, 528, 528, 572, 572, 577, 577, 598, 598, 652, 652, 767, 767, 790, 790, 890, 890, 903, 903, 3675, 3675], "q = (1/2, 0, 1)": [82, 82, 82, 82, 103, 103, 117, 117, 126, 126, 145, 145, 165, 165, 167, 167, 177, 177, 192, 192, 208, 208, 210, 210, 224, 224, 235, 235, 241, 241, 270, 270, 279, 279, 306, 306, 318, 318, 344, 344, 352, 352, 382, 382, 394, 394, 409, 409, 446, 446, 451, 451, 529, 529, 573, 573, 581, 581, 596, 596, 652, 652, 770, 770, 785, 785, 886, 886, 907, 907, 3676, 3676]}, "dispersion_cm-1": {"(ζ, 0, 0)": {"ζ = 0": [-47, 0, 0, 0, 65, 72, 104, 106, 117, 118, 121, 122, 125, 137, 141, 141, 142, 160, 160, 164, 181, 200, 207, 211, 225, 225, 230, 230, 260, 266, 268, 268, 273, 285, 294, 298, 310, 310, 313, 349, 356, 359, 366, 372, 401, 416, 431, 431, 432, 447, 465, 468, 472, 537, 555, 561, 567, 579, 591, 601, 657, 670, 695, 750, 791, 807, 837, 886, 911, 954, 3676, 3676], "ζ = 1/4*": [41, 62, 75, 87, 94, 98, 102, 108, 115, 121, 123, 125, 132, 139, 145, 163, 164, 176, 183, 184, 199, 208, 209, 217, 218, 224, 238, 249, 252, 259, 267, 271, 279, 287, 290, 299, 309, 314, 320, 351, 352, 357, 365, 366, 393, 415, 426, 431, 432, 444, 456, 467, 491, 537, 555, 570, 574, 582, 597, 608, 644, 667, 730, 756, 784, 806, 856, 885, 905, 942, 3676, 3676], "ζ = 1/2": [75, 75, 88, 88, 107, 107, 116, 116, 123, 123, 145, 145, 154, 154, 174, 174, 181, 181, 187, 187, 207, 207, 220, 220, 228, 228, 238, 238, 246, 246, 267, 267, 267, 267, 305, 305, 322, 322, 346, 346, 352, 352, 382, 382, 392, 392, 410, 410, 444, 444, 455, 455, 528, 528, 572, 572, 577, 577, 598, 598, 652, 652, 767, 767, 790, 790, 890, 890, 903, 903, 3675, 3675]}, "(0, ζ, 0)": {"ζ = 0": [-51, 0, 0, 0, 65, 72, 104, 106, 113, 118, 121, 124, 125, 130, 139, 141, 144, 159, 160, 164, 184, 185, 207, 216, 225, 225, 230, 238, 260, 266, 268, 268, 277, 285, 291, 296, 298, 310, 310, 346, 356, 366, 372, 383, 401, 418, 431, 431, 432, 447, 452, 467, 480, 540, 555, 556, 576, 580, 590, 596, 657, 670, 695, 750, 791, 794, 837, 886, 912, 954, 3676, 3680], "ζ = 1/2*": [66, 75, 84, 93, 97, 99, 117, 117, 120, 126, 128, 134, 139, 148, 155, 163, 172, 180, 184, 188, 192, 199, 214, 217, 225, 228, 235, 243, 245, 266, 267, 269, 273, 282, 286, 294, 315, 322, 339, 353, 354, 358, 373, 393, 394, 399, 405, 408, 417, 453, 470, 477, 477, 546, 562, 566, 591, 592, 595, 602, 646, 681, 746, 753, 786, 809, 880, 893, 900, 906, 3675, 3681], "ζ = 1": [-50, 31, 32, 37, 68, 68, 68, 106, 112, 117, 126, 128, 129, 131, 137, 148, 149, 151, 152, 164, 175, 185, 198, 211, 214, 224, 229, 230, 240, 255, 259, 269, 272, 276, 295, 304, 309, 322, 332, 338, 348, 353, 365, 382, 383, 417, 428, 432, 439, 454, 461, 466, 469, 539, 556, 567, 580, 589, 596, 601, 623, 658, 670, 744, 751, 795, 805, 912, 925, 954, 3676, 3684]}, "(0, 0, ζ)": {"ζ = 0": [-51, 0, 0, 0, 65, 65, 104, 110, 113, 118, 121, 122, 125, 130, 137, 141, 142, 144, 160, 160, 166, 184, 208, 211, 225, 226, 230, 230, 238, 260, 266, 268, 277, 283, 296, 298, 300, 310, 313, 349, 356, 361, 366, 373, 383, 418, 431, 432, 436, 452, 461, 465, 472, 537, 556, 567, 579, 590, 596, 601, 624, 657, 670, 740, 750, 799, 807, 911, 925, 954, 3676, 3684], "ζ = 1/2*": [-50, 22, 23, 26, 66, 67, 84, 109, 112, 118, 124, 125, 128, 129, 137, 143, 144, 146, 158, 165, 178, 184, 191, 211, 224, 225, 230, 235, 235, 257, 264, 268, 274, 277, 297, 301, 309, 316, 318, 345, 349, 360, 368, 377, 382, 417, 429, 432, 437, 453, 461, 466, 471, 538, 556, 567, 580, 590, 596, 601, 624, 657, 670, 742, 751, 797, 806, 912, 925, 954, 3676, 3684], "ζ = 1": [-50, 31, 32, 37, 68, 68, 68, 106, 112, 117, 126, 128, 129, 131, 137, 148, 149, 151, 152, 164, 175, 185, 198, 211, 214, 224, 229, 230, 240, 255, 259, 269, 272, 276, 295, 304, 309, 322, 332, 338, 348, 353, 365, 382, 383, 417, 428, 432, 439, 454, 461, 466, 469, 539, 556, 567, 580, 589, 596, 601, 623, 658, 670, 744, 751, 795, 805, 912, 925, 954, 3676, 3684]}}, "density_of_states": {"bin_width_cm-1": 200, "percent_of_modes": [29, 35, 19, 8, 6, 0, 0, 0, 0, 0, 0, 0, 0, 0, 0, 0, 0, 0, 3], "percent_imaginary": 0.1}, "mean_frequency_cm-1": null, "zero_point_energy_meV_per_atom": null, "vibrational_entropy_J_per_K_mol_atoms": null, "isochoric_heat_capacity_J_per_K_mol_atoms": null}, "measured": ["Measured: highest zone-centre phonon 3495 cm⁻¹ (powder, Raman spectroscopy)."], "structure": {"cell": {"a": 5.562, "b": 5.531, "c": 18.736}, "sites": [["Li", "4a", 0, 0, 0], ["Sr", "4b", 0.25, 0.2483, 0.2437], ["Ta", "4b", 0.25, 0.2489, 0.6316], ["Ta", "4b", 0.25, 0.2478, 0.8587], ["O", "4a", 0, 0, 0.1239], ["O", "4a", 0, 0, 0.346], ["O", "4a", 0, 0, 0.6433], ["O", "4a", 0, 0, 0.8323], ["O", "4b", 0.25, 0.2054, 0.9539], ["O", "4b", 0.25, 0.2311, 0.5242], ["O", "4b", 0.25, 0.2863, 0.7351], ["H", "4b", 0.25, 0.0777, 0.4992]], "relaxed_in": "r²SCAN", "starting_structure": "a calculated one from the Materials Cloud three-dimensional crystals database, as copied in the data set Massive Atomic Diversity"}, "ground_state": {"method": "r²SCAN", "program": "our DFT code", "energy_above_hull_meV_per_atom": 19, "magnetic_order": "none"}, "notes_on_the_results": {"notes": ["There are imaginary modes at 2 of the 6 wavevectors that were calculated. The lowest calculated mode is 51i cm⁻¹ at Γ. It has 97% of its kinetic energy on O. O moves furthest. So the crystal would distort at 0 K, unless zero-point motion prevents it. Heat can make such a structure stable, which harmonic phonons can't show.", "The sums over the modes don't count as values, since they need every mode to be real. With every imaginary mode taken as a real one of the same size, the sums over the zone give a mean frequency of 452 cm⁻¹, a zero-point energy of 84.0 meV per atom, and at 298 K an entropy of 19.9 and a heat capacity of 18.5 J/(K·mol of atoms). The lowest gap in the spectrum runs from 954 to 3675 cm⁻¹."]}, "run_times": {"this_property": ["Our DFT code, r²SCAN single point (24 atoms, 96 k-points): 36 s on 4 vCPUs (AMD EPYC).", "Our DFT code, r²SCAN single point, 187 runs: from 11 s (24 atoms, 96 k-points) to 45 s (48 atoms, 48 k-points) on 16 vCPUs, summing to 86 min.", "Our DFT code, r²SCAN DFPT permittivity and Born charges with their ground state (24 atoms, 75 k-points, further k-points of its own for the field's response): 43 s on 16 vCPUs (AMD EPYC).", "phonopy, phonon spectrum and thermal properties from given force constants (24 atoms): 8 s on 4 vCPUs (AMD EPYC).", "phonopy, phonon density of states from given force constants (24 atoms): 3 s on 4 vCPUs (AMD EPYC).", "phonopy, phonon dispersion from given force constants (24 atoms): 2 s on 4 vCPUs (AMD EPYC).", "Together these used 23 vCPU-hours."]}}